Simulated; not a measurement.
{"film": "Ir", "face": "Ir(111)", "precursor": "IrF6", "co_reactants": ["AlH3(N(CH3)3)"], "about": "A calculated cycle of thermal atomic layer deposition (ALD), in growth on one face of the film itself, so it says nothing of nucleation on another material. Its values are calculated, and use a measurement only where they say so. The precursor and the process may never have been tried, and volatility wasn't calculated. * marks an adsorbed species, (g) a gas and (s) a solid. Formulas show which atoms are joined, and no multiple bonds.", "caveat": "In rev-vdW-DF2's tests of this slab with Cl, CO and an adatom, a finer k-mesh than the energies' moved an energy of adsorption by up to 0.02 eV (1.0%), a wider cell (where the site was the same) by 0.05 eV (2.3%), and more held layers by 0.06 eV (2.9%), where the percentages are of those energies' mean size.", "series": ["Thermal ALD on Ir(111) with AlH3(N(CH3)3), in which the metal's precursor changes", "Thermal ALD on Ir(111) from IrF6, in which the co-reactant changes", "Thermal ALD from IrF6 and AlH3(N(CH3)3), in which the film or its face changes"], "conditions": "IrF6 at 10 Pa for 2 s, then AlH3(N(CH3)3) at 100 Pa for 10 s, each followed by 5 s in vacuum.", "method": {"slab": "The slab was cut from the crystal at rev-vdW-DF2's lattice (a = 3.859 Å), and is 11.1 Å thick, with its lowest 67% of atoms held.", "dft": "Plane-wave PAW DFT in our DFT code. Each adsorbed fragment and each step was calculated alone on a slab about 11 to 14 Å wide. Learned potentials proposed poses and paths, and rev-vdW-DF2 gave the structures and the adsorbates' harmonic vibrations. r²SCAN+rVV10, optB88-vdW and RPBE are single points on those. optB88-vdW is close kin to rev-vdW-DF2, so their agreement shows little. RPBE has no dispersion, and can leave a molecule unbound on those structures, which acts as a false barrier to its landing, so its kinetics means little for bulky precursors.", "network": "The steps were listed by rule: the loss of each ligand, the scissions of small fragments, chosen transfers of H and of ligands, and the ways to volatile products. A step outside that list may be faster. A metal complex or silane that any of our cycles doses is taken only in the pose in which it lands, even where a step makes it on the face. Some have a form that is lower by 0.2 to about 2 eV, so such a step can be far too slow. A larger ligand breaks down only by the one or two routes that a rough search with the learned potential PET-MAD found easiest, and takes H in one order. That choice matters: for one Ru precursor, adding other cycles' carbon fragments cut the growth 7 to 600 times, and the precursor's own deposition thousands of times. The co-reactant by itself runs on all this cycle's steps, which depend on the precursor's ligands, so its own deposit, and whether growth counts as self-limited, can differ greatly between cycles on one face.", "rates": "Harmonic transition-state theory, on the adsorbates' own modes less a saddle's lowest, with those under 50 cm⁻¹ raised to that, and ideal gases with their full entropy. There's no tunnelling, and equivalent paths count once. Diffusion and a molecule's landing in its adsorbed state are assumed to have no barrier. An atom joins or leaves a solid, with no barrier, as a bare adatom. On a flat face a lone one usually lies well above the solid, so the last ligand may leave more easily at a real step or island. A metal atom can also do so with one of the face's O, as at a kink, and in a further run with one halogen. Either can give etching, which may or may not be real. Where DFT's layers of a compound film's own elements, or of Al or Zn, gather into islands, atoms also pass straight between those and the solids, which can speed etching as well as growth, though a step's values are a lone adatom's. Other atoms first have to leave theirs.", "simulation": "Our own mean-field rate equations, with 15 sites a nm² and nothing fitted to measurements, ran from the clean face for up to 100 cycles. Residues can go on building up for thousands, so even a growth that isn't marked as still changing may later fall, or stop. By-products never return, one with a metal, Si or B but no C or H leaves no faster than its vapour pressure in that functional allows (where it isn't also a reactant, and the calculated solids and 100 Pa of O2 can make it up; RPBE's is often many powers of ten above the others', and can give false etching), and the face keeps its structure. In a cycle, residues stay on top and block the face, and a solid that their chemical potentials favour is only noted. The precursor was also run by itself, on the steps that all its cycles on this face share, and once more with its metal's carbides, nitrides, oxides and phosphides free to grow and one atomic layer of the film within reach. Any carbon of its own can also become graphite, with no barrier, in a third such run, and in no other. In those three its own O, and its N except on a nitride, are crowded as its other fragments are. No other solid has a surface of its own, so the model can miss the growth of an oxide that ends a real window. The cycles ended sooner only where they repeated exactly, or were very slow to integrate. Any others are marked as still changing if their deposit varied by over 5% plus 0.005 atoms a nm² in the last 30, unless they swing. A swing's mean can depend on the time steps. Bare foreign adatoms that are under 1e-20 a site name no solid, unless the face also holds islands of them, or bare carbon chains.", "crowding": "A fragment's binding weakens as in DFT's layers of it, or of one with the same two or more atoms other than H, and steeply beyond the densest, which a small cell can make too sharp for a large ligand. Any other, and NH3, is raised by the layer's spreading pressure times its van der Waals footprint, and if it's volatile by at most its binding. Any attraction in DFT's layers is left out, unless single atoms gather into islands. A gas with a calculated vapour pressure counts as volatile above 1e-4 Pa, a sharp switch that can itself start or stop the growth. Only this cycle's own layers lend their curves, so another cycle on this face may crowd the same fragment differently. A molecule that may lie on top of the layer takes almost no room, so one that evaporates slowly can pile up past a layer. A metal complex's saddle is raised as its reactants are, and any other by the mean of its two sides. There are no hydrogen bonds between unlike species, so NH3 and H2O are hindered too much. In 5678 of our rev-vdW-DF2 calculations of a fragment or a saddle in a layer of another, made after this rule was chosen, the mean rise was 0.52 eV, and 0.80 eV by this rule, whose mean error was 0.50 eV (77% of the rises' mean size). 40% of those layers were of O, CO, Cl or F, and 75% on pure metals. A full layer can jam, since a step's products need their whole size in it, which can give a false lack of growth. Growth can be very sensitive to those sizes: making one residue 7% smaller cut one cycle's a hundredfold, and giving fragments that differ only in H their own sizes, in place of one, moved some onsets by over 200 K, in several functionals alike. The model also assumes that H crowds only H, that bare metal atoms crowd only each other, that a co-reactant's own O, N, halogen, Si, B, Al or Zn species crowd only each other (but for O beside a halide or oxide precursor), and that all the rest crowd each other. In DFT's layers those groups do crowd each other. The assumption stands in for a real layer's defects and for reactions on top of it, so the groups' amounts can add up to more than a real face holds. One further run has a single group. Where a layer was calculated in two cells, and its lone fragment binds more strongly in the wider one than in the narrower, that gain is left out, as is any smaller repulsion. Once off its Al, the alane's amine is crowded with the precursor's residues, on its own layer's curve, but is raised by at most its binding."}, "checks_against_measurements": ["This model missed our pass mark against published processes (70% of each outcome right, and temperatures within 50 K, better than guessing their median and 75% in order). So did an earlier version, whose cases guided its changes. It ran at its own doses, on flat faces, and is fitted to no case, but wasn't built blind to any. Growth counted, self-limited or not, at any temperature that the paper tried, unless one foreign solid stayed favoured. The figures are rev-vdW-DF2's. Its new cases are too few for a pass. Of 6 processes that grew the metal, it grew it in 3, but all of those are just old cases with one more dose. In 6 that grew an oxide or a nitride, it grew no metal, but nothing else either. For 7 precursors, its temperatures of decomposition were a mean 219 K from the published ones (42% of the absolute temperature; +162 K with its sign), or 120 K (23%; +40 K) if their carbon can become graphite, against 85 K for guessing their median. Many of the published ones are only upper bounds, and one is disputed. On the old cases, which are no test of the changes, it grew the metal in 19 of the 24 that did (RPBE in 4, and rev-vdW-DF2 in 2 if every adsorbate crowds every other), and wrongly in 3 of the 11 that didn't. It was off by 78 K (16%; +58 K) in 18 lowest reported temperatures of growth, against 47 K for guessing, and by 267 K (50%; +255 K) in 8 of decomposition, or 126 K (24%; +37 K) with graphite, against 86 K. Temperatures outside 50 to 650 °C count as those ends, and without graphite 9 of the 15 precursors didn't decompose below 650 °C. Most of the processes that grew the metal burn the ligands of Ru, Rh or Ir, and none confirms the model's growth from a chloride, or of a silicide or an aluminide.", "Against the tabulated enthalpies of 26 whole reactions of 12 precursors (halides, carbonyls and RuO₄), for each molecule of precursor, the mean absolute error was 1.57 eV (47% of the mean size) in rev-vdW-DF2, 1.59 (47%) in r²SCAN+rVV10, 1.94 (57%) in optB88-vdW and 1.76 (52%) in RPBE. Every one was too far uphill in every method, so the methods' spread doesn't show this error. VASP repeated three of them in all but RPBE, and was a further 0.05 to 0.36 eV uphill (2% to 13% of the error). In rev-vdW-DF2, 93 differences between them of over 0.3 eV (5.1 on average) were 15% off, and 95% had the right sign. So rev-vdW-DF2 missed our pass mark (0.5 eV and 15%). For 3 that burn two precursors' ligands, the mean absolute error was 5.53 eV (8.9% of the mean size) in rev-vdW-DF2, 4.46 (7.1%) in r²SCAN+rVV10, 5.67 (9.1%) in optB88-vdW and 4.88 (7.8%) in RPBE. So rev-vdW-DF2 missed our pass mark (the same).", "Against 15 barriers of small molecules on Ru, Rh, Ir and NiAl, derived from measurements (three are those of functionals that match molecular beams, one of them RPBE), the mean absolute error was 0.41 eV (46% of the mean size) in rev-vdW-DF2, 0.50 (55%) in r²SCAN+rVV10, 0.35 (39%) in optB88-vdW and 0.16 (18%) in RPBE. On average rev-vdW-DF2 put the 7 from the gas 0.56 eV (77%) too low, the 5 splittings on the surface 0.29 eV (31%) too low and the 3 recombinations 0.28 eV (22%) too high. In rev-vdW-DF2, 29 differences between them of over 0.2 eV (0.87 on average) were 58% off, and 86% had the right sign. So rev-vdW-DF2 missed our pass mark (0.2 eV and 25%, with differences under 50% off and 85% right in sign). RPBE met it. Trends between faces are barely tested. No measured case had a halogen, a precursor or a large ligand, or was on Mo or a silicide.", "Against 9 binding energies of H, O and small molecules on Ru, Rh and Ir, derived from measurements, the mean absolute error was 0.33 eV (29% of the mean size) in rev-vdW-DF2, 0.49 (43%) in r²SCAN+rVV10, 0.33 (29%) in optB88-vdW and 0.29 (25%) in RPBE. In rev-vdW-DF2, all of them were too strong. RPBE's error is mostly that of NH₃ and two alkanes, which it binds too weakly or not at all. In rev-vdW-DF2, 7 differences between them of over 0.2 eV (0.61 on average) were 25% off, and 100% had the right sign. So rev-vdW-DF2 missed our pass mark (0.2 eV and 25%, with differences under 50% off and 85% right in sign). Trends between faces are barely tested. No measured case had a halogen, a precursor or a large ligand, or was on Mo or a compound."], "this_network": {"fragments": 78, "steps": {"with a saddle": 103, "with no saddle on their lowest proposed path": 5, "with an estimated top": 3, "dropped, since a fragment of theirs falls apart by itself": 7, "left out for want of a value": 1}, "layers": 15, "left_out": ["IrHF5* + H* → IrF5* + H2*"]}, "how_steps_are_given": "Each functional's list is the reaction energy and the barrier (electronic, in eV), and log10 of the rate constant per second at 200, 300 and 400 °C. All are for the bare face, and count from reactants that lie apart, so crowding changes them. A rate is the constant times each reactant's coverage, and a landing's is for one site at its dose's pressure. The bonds and the prefactor are rev-vdW-DF2's, and the prefactor goes with the electronic barrier at 300 °C. The lists of fastest steps rank only scissions, chosen transfers and desorption, and not additions or most other reverse steps, which may be faster.", "cycle": {"simulation": "rev-vdW-DF2's at 400 °C", "outcome": "the cycles deposit an excess of the co-reactant's metal, with solid C favoured; the co-reactant by itself, from the clean face, goes on depositing its own metal", "route": "A closed route for one unit of film, which doesn't run at any useful rate. It's pieced together from the commonest steps in any of that simulation's cycles, with a preference for taking up a co-reactant and for ordinary by-products.", "net": {"reaction": "AlH3(N(CH3)3)(g) + IrF6(g) → Ir(s) + AlF3(g) + N(CH3)3(g) + 3 HF(g)", "electronic energy, and free energy at 200, 300 and 400 °C with each gas at 1 bar, in eV": {"rev-vdW-DF2": [-9.69, -11.64, -12.07, -12.49], "r²SCAN+rVV10": [-9.66, -11.61, -12.03, -12.46], "optB88-vdW": [-9.43, -11.38, -11.81, -12.23], "RPBE": [-9.68, -11.63, -12.06, -12.48]}, "agreement": "The functionals agree on the sign at 300 °C, where they differ by up to 0.26 eV, or 2% of its mean size.", "by_other_methods": {"about": "Enthalpy at 298 K, partly from measurement. The gases and the solid's free atoms are in each method, in Gaussians, with rev-vdW-DF2's vibrations. The atoms condense by their elements' measured enthalpies of sublimation (CRC Handbook, 2000), and a compound forms from its elements in rev-vdW-DF2. It has no spin–orbit coupling, whose lowering of a heavy atom would put deposition further downhill. No rate or simulation uses it. Against the tabulated enthalpies of 12 reductions of gaseous halides and oxides by H₂, the mean absolute error was 0.46 eV (20% of the mean size) in ωB97M-V, 0.55 (23%) in ωB97M(2) and 0.35 (15%) in CCSD(T). So ωB97M-V missed our pass mark (0.5 eV and 15%). On the 26 reactions by which the slabs' methods were checked, the mean absolute error was 0.72 eV (21% of the mean size) in ωB97M-V, 0.85 (25%) in ωB97M(2) and 0.32 (9.4%) in CCSD(T). On the 3 that burn ligands, the mean absolute error was 1.68 eV (2.7% of the mean size) in ωB97M-V, 1.68 (2.7%) in ωB97M(2) and 0.32 (2.1%) in CCSD(T) (on the 1 that gave a value). No scored case had Rh or Ir.", "enthalpy_at_25_°C_eV": {"CCSD(T)": -11.71, "ωB97M-V": -11.17, "ωB97M(2)": -10.71}}}, "doses": [{"dose": "IrF6", "sum": "Al(s) + IrF6(g) → Ir(s) + AlF3(g) + 3 F*", "steps": [{"step": "IrF6(g) → IrF6*", "rev-vdW-DF2": [-2.34, 0.0, 3.7, 3.6, 3.6], "r²SCAN+rVV10": [-2.91, 0.0, 3.7, 3.6, 3.6], "optB88-vdW": [-2.52, 0.0, 3.7, 3.6, 3.6], "RPBE": [-1.21, 0.0, 3.7, 3.6, 3.6]}, {"step": "Al(s) → Al*", "reaction_energy_eV": {"rev-vdW-DF2": -1.25, "r²SCAN+rVV10": -1.29, "optB88-vdW": -1.3, "RPBE": -0.91}}, {"step": "IrF6* + Al* → IrF5* + AlF*", "rev-vdW-DF2": [-3.07, 0.07, 11.9, 12.0, 12.1], "r²SCAN+rVV10": [-3.24, 0.13, 11.3, 11.5, 11.7], "optB88-vdW": [-3.03, 0.05, 12.1, 12.2, 12.2], "RPBE": [-2.83, 0.4, 8.4, 9.1, 9.6], "bonds_at_the_saddle": "Ir–F 2.57 Å, F–Al 3.43 Å", "log10_prefactor": 12.6}, {"step": "IrF5* → IrF4* + F*", "note": "In DFT further bonds parted beyond its top.", "rev-vdW-DF2": [-0.33, 0.43, 8.4, 9.2, 9.8], "r²SCAN+rVV10": [-0.21, 0.5, 7.7, 8.6, 9.3], "optB88-vdW": [-0.36, 0.43, 8.4, 9.2, 9.8], "RPBE": [-0.42, 0.43, 8.4, 9.2, 9.8], "bonds_at_the_saddle": "Ir–F 2.54 Å", "log10_prefactor": 13.0}, {"step": "IrF4* → IrF3* + F*", "rev-vdW-DF2": [-0.56, 0.3, 9.2, 9.8, 10.1], "r²SCAN+rVV10": [-0.58, 0.27, 9.5, 10.0, 10.4], "optB88-vdW": [-0.51, 0.33, 8.9, 9.5, 9.9], "RPBE": [-0.63, 0.32, 8.9, 9.5, 9.9], "bonds_at_the_saddle": "Ir–F 2.14 Å", "log10_prefactor": 12.4}, {"step": "IrF3* → IrF2* + F*", "rev-vdW-DF2": [0.24, 0.56, 7.6, 8.6, 9.3], "r²SCAN+rVV10": [0.44, 0.71, 5.9, 7.2, 8.2], "optB88-vdW": [0.26, 0.57, 7.5, 8.5, 9.3], "RPBE": [0.02, 0.43, 9.0, 9.8, 10.3], "bonds_at_the_saddle": "Ir–F 2.69 Å", "log10_prefactor": 13.5}, {"step": "IrF2* → IrF* + F*", "rev-vdW-DF2": [-0.33, 0.14, 10.7, 10.9, 11.1], "r²SCAN+rVV10": [-0.38, 0.14, 10.7, 11.0, 11.2], "optB88-vdW": [-0.32, 0.13, 10.8, 11.0, 11.2], "RPBE": [-0.25, 0.22, 9.9, 10.3, 10.6], "bonds_at_the_saddle": "Ir–F 2.04 Å", "log10_prefactor": 12.2}, {"step": "IrF* → Ir* + F*", "rev-vdW-DF2": [1.38, 1.38, -1.9, 0.6, 2.4], "r²SCAN+rVV10": [1.44, 1.44, -2.5, 0.1, 2.0], "optB88-vdW": [1.34, 1.34, -1.3, 1.3, 2.9], "RPBE": [1.51, 1.51, -3.3, -0.6, 1.4], "bonds_at_the_saddle": "Ir–F 2.14 Å", "log10_prefactor": 12.8}, {"step": "AlF* + F* → AlF2*", "rev-vdW-DF2": [-1.07, 0.17, 10.6, 10.9, 11.1], "r²SCAN+rVV10": [-1.1, 0.21, 10.2, 10.6, 10.9], "optB88-vdW": [-1.12, 0.17, 10.6, 10.9, 11.2], "RPBE": [-1.07, 0.19, 10.5, 10.8, 11.0], "bonds_at_the_saddle": "Al–F 3.60 Å", "log10_prefactor": 12.4}, {"step": "AlF2* + F* → AlF3*", "rev-vdW-DF2": [-1.04, 0.03, 11.9, 11.9, 11.9], "r²SCAN+rVV10": [-1.14, 0.01, 12.1, 12.1, 12.1], "optB88-vdW": [-1.08, 0.03, 11.8, 11.9, 11.9], "RPBE": [-0.96, 0.1, 11.1, 11.3, 11.4], "bonds_at_the_saddle": "Al–F 2.88 Å", "log10_prefactor": 12.2}, {"step": "AlF3* → AlF3(g)", "rev-vdW-DF2": [1.23, 1.23, 4.0, 6.1, 7.6], "r²SCAN+rVV10": [1.69, 1.69, -0.9, 2.1, 4.1], "optB88-vdW": [1.27, 1.27, 3.6, 5.8, 7.3], "RPBE": [0.48, 0.48, 12.0, 12.7, 13.1], "log10_prefactor": 17.0}, {"step": "Ir* → Ir(s)", "reaction_energy_eV": {"rev-vdW-DF2": -1.83, "r²SCAN+rVV10": -1.93, "optB88-vdW": -1.73, "RPBE": -1.72}}]}, {"dose": "AlH3(N(CH3)3)", "sum": "AlH3(N(CH3)3)(g) + 3 F* → Al(s) + N(CH3)3(g) + 3 HF(g)", "steps": [{"step": "AlH3(N(CH3)3)(g) → AlH3(N(CH3)3)*", "rev-vdW-DF2": [-4.49, 0.0, 4.9, 4.9, 4.9], "r²SCAN+rVV10": [-5.29, 0.0, 4.9, 4.9, 4.9], "optB88-vdW": [-4.27, 0.0, 4.9, 4.9, 4.9], "RPBE": [-3.33, 0.0, 4.9, 4.9, 4.9]}, {"step": "AlH3(N(CH3)3)* → AlH2(N(CH3)3)* + H*, with no saddle by assumption", "note": "Many starts of AlH3(N(CH3)3)* fell apart as they relaxed on the learned potential PET-MAD, so the simulation lets it split and rejoin with no saddle, beside any path that has one. DFT didn't test that.", "reaction_energy_eV": {"rev-vdW-DF2": -0.08, "r²SCAN+rVV10": -0.05, "optB88-vdW": -0.09, "RPBE": -0.1}}, {"step": "AlH2(N(CH3)3)* → AlH(N(CH3)3)* + H*", "rev-vdW-DF2": [-0.02, 0.13, 12.3, 12.5, 12.6], "r²SCAN+rVV10": [0.01, 0.17, 11.9, 12.2, 12.4], "optB88-vdW": [-0.03, 0.15, 12.1, 12.3, 12.5], "RPBE": [-0.04, 0.13, 12.3, 12.5, 12.6], "bonds_at_the_saddle": "Al–H 2.83 Å", "log10_prefactor": 13.6}, {"step": "AlH(N(CH3)3)* → Al(N(CH3)3)* + H*", "rev-vdW-DF2": [0.0, 0.14, 12.2, 12.4, 12.5], "r²SCAN+rVV10": [0.03, 0.17, 11.9, 12.1, 12.3], "optB88-vdW": [0.0, 0.16, 11.9, 12.2, 12.4], "RPBE": [-0.01, 0.14, 12.1, 12.3, 12.5], "bonds_at_the_saddle": "Al–H 2.83 Å", "log10_prefactor": 13.6}, {"step": "Al(N(CH3)3)* → Al* + N(CH3)3*", "rev-vdW-DF2": [0.43, 1.33, -0.3, 2.1, 3.8], "r²SCAN+rVV10": [0.46, 1.53, -2.4, 0.4, 2.3], "optB88-vdW": [0.44, 1.3, 0.1, 2.4, 4.0], "RPBE": [1.08, 1.39, -0.9, 1.6, 3.3], "bonds_at_the_saddle": "Al–N 3.26 Å", "log10_prefactor": 13.8}, {"step": "N(CH3)3* → N(CH3)3(g)", "rev-vdW-DF2": [1.42, 1.42, 3.2, 5.6, 7.3], "r²SCAN+rVV10": [1.71, 1.71, 0.1, 3.0, 5.1], "optB88-vdW": [1.47, 1.47, 2.7, 5.2, 6.9], "RPBE": [0.16, 0.16, 13.0, 13.1, 13.1], "log10_prefactor": 18.1}, {"step": "F* + H* → HF*", "times": "3", "rev-vdW-DF2": [0.08, 0.58, 7.2, 8.2, 8.9], "r²SCAN+rVV10": [0.24, 0.68, 6.2, 7.3, 8.1], "optB88-vdW": [0.11, 0.63, 6.7, 7.8, 8.5], "RPBE": [-0.15, 0.62, 6.9, 7.9, 8.6], "bonds_at_the_saddle": "F–H 1.31 Å", "log10_prefactor": 13.3}, {"step": "HF* → HF(g)", "times": "3", "rev-vdW-DF2": [0.17, 0.17, 11.9, 12.1, 12.2], "r²SCAN+rVV10": [0.22, 0.22, 11.3, 11.6, 11.7], "optB88-vdW": [0.19, 0.19, 11.7, 11.9, 12.0], "RPBE": [0.03, 0.03, 13.0, 13.1, 13.1], "log10_prefactor": 13.5}, {"step": "Al* → Al(s)", "reaction_energy_eV": {"rev-vdW-DF2": 1.25, "r²SCAN+rVV10": 1.29, "optB88-vdW": 1.3, "RPBE": 0.91}}]}]}, "competing_reactions": {"fastest_steps_of_each_reactant_and_ligand": {"IrF6*": [{"step": "IrF6* + Al* → IrF5* + AlF*", "values": "as above"}, {"step": "IrF6* + AlH2* → IrF5* + AlH2F*", "rev-vdW-DF2": [-3.14, 0.16, 10.7, 10.9, 11.1], "r²SCAN+rVV10": [-3.41, 0.12, 11.1, 11.3, 11.4], "optB88-vdW": [-3.03, 0.22, 10.0, 10.4, 10.7], "RPBE": [-2.76, 0.66, 5.4, 6.6, 7.4], "bonds_at_the_saddle": "Ir–F 2.56 Å, F–Al 3.35 Å", "log10_prefactor": 12.3}, {"step": "IrF6* → IrF5* + F*", "rev-vdW-DF2": [-0.72, 0.17, 10.6, 10.9, 11.2], "r²SCAN+rVV10": [-0.82, 0.16, 10.8, 11.1, 11.3], "optB88-vdW": [-0.66, 0.18, 10.5, 10.8, 11.1], "RPBE": [-0.29, 0.47, 7.4, 8.3, 8.9], "bonds_at_the_saddle": "Ir–F 2.58 Å", "log10_prefactor": 12.4}, {"step": "IrF6* → IrF6(g)", "rev-vdW-DF2": [2.34, 2.34, -8.3, -4.1, -1.2], "r²SCAN+rVV10": [2.91, 2.91, -14.4, -9.1, -5.5], "optB88-vdW": [2.52, 2.52, -10.2, -5.7, -2.6], "RPBE": [1.21, 1.21, 3.7, 5.8, 7.3], "log10_prefactor": 16.5}], "AlH3(N(CH3)3)*": [{"step": "AlH3(N(CH3)3)* → AlH2(N(CH3)3)* + H*, with no saddle by assumption", "values": "as above"}, {"step": "AlH3(N(CH3)3)* → AlH2(N(CH3)3)* + H*", "rev-vdW-DF2": [-0.08, 0.11, 12.3, 12.5, 12.6], "r²SCAN+rVV10": [-0.05, 0.14, 12.0, 12.2, 12.4], "optB88-vdW": [-0.09, 0.13, 12.2, 12.4, 12.5], "RPBE": [-0.1, 0.12, 12.3, 12.5, 12.6], "bonds_at_the_saddle": "Al–H 2.64 Å", "log10_prefactor": 13.5}, {"step": "AlH3(N(CH3)3)* → AlH3* + N(CH3)3*", "note": "Its top isn't a converged saddle, but is held where a learned potential's was.", "rev-vdW-DF2": [0.21, 1.79, -3.8, -0.7, 1.5], "r²SCAN+rVV10": [0.28, 2.0, -6.0, -2.5, 0.0], "optB88-vdW": [0.15, 1.77, -3.6, -0.5, 1.7], "RPBE": [0.62, 1.56, -1.4, 1.4, 3.3], "log10_prefactor": 15.1}, {"step": "AlH3(N(CH3)3)* → AlH3(N(CH3)3)(g)", "rev-vdW-DF2": [4.49, 4.49, -29.5, -21.4, -15.7], "r²SCAN+rVV10": [5.29, 5.29, -38.0, -28.4, -21.7], "optB88-vdW": [4.27, 4.27, -27.2, -19.5, -14.1], "RPBE": [3.33, 3.33, -17.1, -11.2, -7.0], "log10_prefactor": 18.1}], "N(CH3)3*": [{"step": "N(CH3)3* → CH3N(CH2)CH3* + H*", "rev-vdW-DF2": [-0.29, 0.77, 5.8, 7.1, 7.9], "r²SCAN+rVV10": [-0.38, 0.73, 6.3, 7.4, 8.3], "optB88-vdW": [-0.23, 0.88, 4.7, 6.1, 7.1], "RPBE": [-0.16, 0.9, 4.5, 6.0, 7.0], "bonds_at_the_saddle": "C–H 1.43 Å", "log10_prefactor": 13.8}, {"step": "N(CH3)3* → N(CH3)3(g)", "values": "as above"}]}, "the_precursor_alone": {"about": "One dose and purge of the precursor on the clean face at 400 °C, in rev-vdW-DF2's simulation.", "gases_given_off_less_taken_up_per_nm2": {"IrF6(g)": -7.8, "IrF4(g)": 7.7, "IrF5(g)": 0.0058}, "left_on_each_nm2": {"F*": 16}, "one_of_its_routes": "IrF6(g) → IrF4(g) + 2 F*", "steps": [{"step": "IrF6(g) → IrF6*", "values": "as above"}, {"step": "IrF6* → IrF5* + F*", "values": "as above"}, {"step": "IrF5* → IrF4* + F*", "values": "as above"}, {"step": "IrF4* → IrF4(g)", "rev-vdW-DF2": [2.69, 2.69, -10.9, -6.0, -2.7], "r²SCAN+rVV10": [2.98, 2.98, -13.9, -8.6, -4.8], "optB88-vdW": [2.75, 2.75, -11.5, -6.6, -3.1], "RPBE": [1.31, 1.31, 3.8, 6.1, 7.7], "log10_prefactor": 17.6}]}, "by_thermodynamics": {"about": "Each reactant's most favourable overall reaction by itself or with the film, whatever its rate, among the calculated solids and this network's gases, by rev-vdW-DF2's free energy at 300 °C.", "IrF6": "none", "AlH3(N(CH3)3)": {"reaction": "AlH3(N(CH3)3)(g) → AlN(s) + 3 CH4(g)", "electronic energy, and free energy at 200, 300 and 400 °C with each gas at 1 bar, in eV": {"rev-vdW-DF2": [-4.87, -5.97, -6.21, -6.44], "r²SCAN+rVV10": [-5.29, -6.39, -6.63, -6.86], "optB88-vdW": [-4.94, -6.04, -6.27, -6.5], "RPBE": [-4.98, -6.09, -6.32, -6.55]}, "agreement": "The functionals agree on the sign at 300 °C, where they differ by up to 0.42 eV, or 7% of its mean size."}}, "decomposition_in_the_gas": {"method": "Single points in Gaussian bases in our DFT code, on PBE0-D3(BJ) structures, for the single steps that a search with the learned potential OrbMol-v2 found likeliest. Saddles have transition-state theory's rates, and bonds that break without one a ceiling, from rejoining at every collision. The rates are for 10 Pa of the vapour in 100 Pa of N2, and are forward ones alone, so less is lost where the products rejoin. Surfaces, chains and routes of several steps aren't counted, and can be far faster. Against 5 measured rates of silanes' and aluminium alkyls' eliminations at high pressure, the rates were off by a mean factor of 18.1 in ωB97M-V, 19.8 in PBE0-D3(BJ) and 86.0 in r²SCAN-D4. As free-energy barriers, in ωB97M-V, 8 differences between them of over 0.2 eV (0.68 on average) were 29% off, and 100% had the right sign. So ωB97M-V missed our pass mark (tenfold, with differences under 50% off and 85% right in sign). No transition metal's rate was checked, nor the slowing at low pressure. These rates aren't in the simulation.", "IrF6": {"fastest_at_400_°C": "IrF6 → IrF5 + F", "log10 of a ceiling on the calculated channels' forward rate per second at 200, 300 and 400 °C": {"ωB97M-V": [-12.5, -7.4, -4.0], "PBE0-D3(BJ)": [-14.9, -9.2, -5.4], "r²SCAN-D4": [-21.1, -14.2, -9.4], "ωB97M(2)": [-13.8, -8.3, -4.7], "CCSD(T)": [-13.4, -8.0, -4.5]}}, "AlH3(N(CH3)3)": {"fastest_at_400_°C": "AlH3(N(CH3)3) → AlH3 + N(CH3)3", "log10 of a ceiling on the calculated channels' forward rate per second at 200, 300 and 400 °C": {"ωB97M-V": [2.3, 4.2, 5.3], "PBE0-D3(BJ)": [2.3, 4.2, 5.3], "r²SCAN-D4": [2.0, 4.1, 5.2], "ωB97M(2)": [2.2, 4.2, 5.3], "CCSD(T)": [2.1, 4.1, 5.3]}}}}, "simulated_growth": {"about": "Simulated every 25 °C. Growth is the metal's atoms a nm² in the last cycle, and counts from 0.15. It's unlimited, as in chemical vapour deposition, if it's over 30 or if a dose of the precursor by itself still deposits over a quarter as much after 200 to 1,900 s of it, on the shared steps, which lack any traps or routes that this cycle's add. That deposit may then still be changing, by tenfold or more. What one reactant deposits otherwise is named at about that share, and etching is a net loss of the metal. Such rates assume an endless supply of gas. Self-limited growth needn't be saturated, since the cycle may clear the residues that stop a reactant by itself. A window is where growth is self-limited, the metal's share of the deposit is within 9 at.% of the film's, the precursor doesn't go on depositing with its residues, and no foreign solid is named. One is named only if it's favoured at the end of every dose (in unlimited growth, of the precursor's), among the elements and the incomplete set of compounds, nearly all binary, that were calculated. The face also has to hold over one atom a nm² of each of its foreign elements, even if only in whole ligands, so a solid may be favoured within a window too. Of several, the one that gains most for each of its atoms is named, though another may be more stable. Where the cycles swing, and no solid passes that test in all of them, one that passes it in over half of them is named. All four functionals put every checked deposition from a halide, a carbonyl or RuO4 too far uphill, by about half of its enthalpy's mean size, so a lack of growth, or etching, may be false even where they agree.", "doubt": "AlF or AlF3 leaves as fast as its vapour pressure in the model allows at 275 and 350 to 475 °C in rev-vdW-DF2; 425 and 500 to 650 °C in r²SCAN+rVV10; 250, 350 and 400 to 550 °C in optB88-vdW; 150 to 250 °C in RPBE. That rate is an upper bound, and the pressure can be several powers of ten off, so any etching, onset or end of growth there is unsure. Up to 400 °C the film is etched as IrF4 in only some functionals (400 °C in RPBE), so that may be their error.", "rev-vdW-DF2": {"outcomes": {"50 to 100 °C": "no growth of Ir, with solid AlF3 favoured", "125 °C": "no growth of Ir, with solid C favoured", "150 °C": "no growth of Ir, with solid C favoured; the co-reactant by itself, from the clean face, goes on depositing its own metal", "175 to 275 °C": "no growth of Ir, with solid AlF3 favoured; the co-reactant by itself, from the clean face, goes on depositing its own metal", "300 to 325 °C": "no growth of Ir, with solid C favoured; the co-reactant by itself, from the clean face, goes on depositing its own metal", "350 °C": "the cycles deposit an excess of the co-reactant's metal, with solid IrAl favoured; the co-reactant by itself, from the clean face, goes on depositing its own metal", "375 °C": "no growth of Ir, with solid C favoured; the co-reactant by itself, from the clean face, goes on depositing its own metal", "400 °C": "the cycles deposit an excess of the co-reactant's metal, with solid C favoured; the co-reactant by itself, from the clean face, goes on depositing its own metal", "425 to 650 °C": "the cycles deposit an excess of the co-reactant's metal, off the film's composition, with solid C favoured; the co-reactant by itself, from the clean face, goes on depositing its own metal"}, "°C": [100, 150, 200, 250, 300, 350, 400], "Ir in a cycle": [0, 0, 0, 0, 0, 0, 0.075], "Al in a cycle": [0, 0, 0, 0, 0, 18000, 200000], "Ir from the precursor alone": [0, 0, 0, 0, 0, 0, 0], "atoms from AlH3(N(CH3)3) alone, in one dose after a long exposure of the clean face": [0, 0.65, 20, 370, 4400, 34000, 200000], "still_changing_in_the_last_cycle": "250 °C", "at_375_°C_where_the_cycles_give_no_growth": {"left_on_each_nm2": {"F*": 8.0, "AlF3*": 4.8, "C2*": 2.2, "C*": 0.64}, "most_limiting_step": "AlF3* → AlF3(g), in the dose and purge of AlH3(N(CH3)3). Its barrier on the bare face is 1.23 eV. Made ten times faster both ways, it raises the growth a few cycles later from -0.00052 to 0.02, the most of 21 tried that pile up no residue. Over the last 20 of 200 more cycles the mean growth is 0.02 with that haste, and -0.00052 without. The gas's vapour pressure may be what limits it."}}, "r²SCAN+rVV10": {"outcomes": {"50 to 175 °C": "no growth of Ir, with solid AlF3 favoured", "200 to 425 °C": "no growth of Ir, with solid AlF3 favoured; the co-reactant by itself, from the clean face, goes on depositing its own metal", "450 to 500 °C": "no growth of Ir, with solid C favoured; the co-reactant by itself, from the clean face, goes on depositing its own metal", "525 °C": "the cycles deposit an excess of the co-reactant's metal, off the film's composition, with solid IrAl favoured; the co-reactant by itself, from the clean face, goes on depositing its own metal", "550 to 650 °C": "the cycles deposit an excess of the co-reactant's metal, off the film's composition, with solid C favoured; the co-reactant by itself, from the clean face, goes on depositing its own metal"}, "°C": [100, 150, 200, 250, 300, 350, 400], "Ir in a cycle": [0, 0, 0, 0, 0, 0, 0], "Ir from the precursor alone": [0, 0, 0, 0, 0, 0, 0], "atoms from AlH3(N(CH3)3) alone, in one dose after a long exposure of the clean face": [0, 0, 0.21, 5.7, 79, 840, 6500], "at_400_°C_where_the_cycles_give_no_growth": {"left_on_each_nm2": {"AlF*": 16, "Al*": 13, "F*": 10, "C2*": 2.8}}}, "optB88-vdW": {"outcomes": {"50 to 100 °C": "no growth of Ir, with solid AlF3 favoured", "125 °C": "no growth of Ir, with solid AlF3 favoured; the co-reactant by itself, from the clean face, goes on depositing its own metal", "150 °C": "no growth of Ir, with solid C favoured; the co-reactant by itself, from the clean face, goes on depositing its own metal", "175 to 300 °C": "no growth of Ir, with solid AlF3 favoured; the co-reactant by itself, from the clean face, goes on depositing its own metal", "325 °C": "no growth of Ir, with solid C favoured; the co-reactant by itself, from the clean face, goes on depositing its own metal", "350 °C": "the cycles deposit an excess of the co-reactant's metal, with solid C favoured; the co-reactant by itself, from the clean face, goes on depositing its own metal", "375 to 425 °C": "no growth of Ir, with solid C favoured; the co-reactant by itself, from the clean face, goes on depositing its own metal", "450 to 650 °C": "the cycles deposit an excess of the co-reactant's metal, off the film's composition, with solid C favoured; the co-reactant by itself, from the clean face, goes on depositing its own metal"}, "°C": [100, 150, 200, 250, 300, 350, 400], "Ir in a cycle": [0, 0, 0, 0, 0, 0.015, 0], "Al in a cycle": [0, 0, 0, 0, 0, 52000, 0], "Ir from the precursor alone": [0, 0, 0, 0, 0, 0, 0], "atoms from AlH3(N(CH3)3) alone, in one dose after a long exposure of the clean face": [0, 1.6, 42, 750, 8400, 62000, 350000], "still_changing_in_the_last_cycle": "250 °C", "at_400_°C_where_the_cycles_give_no_growth": {"left_on_each_nm2": {"F*": 12, "AlF3*": 4.9, "C2*": 1.8}}}, "RPBE": {"outcomes": {"50 to 150 °C": "no growth of Ir, with solid AlF3 favoured", "175 °C": "no growth of Ir, with solid AlF3 favoured; the co-reactant by itself, from the clean face, goes on depositing its own metal", "200 °C": "no growth of Ir; the co-reactant by itself, from the clean face, goes on depositing its own metal", "225 °C": "no growth of Ir, with solid IrAl favoured; the co-reactant by itself, from the clean face, goes on depositing its own metal", "250 to 300 °C": "the cycles deposit an excess of the co-reactant's metal; the co-reactant by itself, from the clean face, goes on depositing its own metal", "325 to 350 °C": "the cycles deposit an excess of the co-reactant's metal, off the film's composition; the co-reactant by itself, from the clean face, goes on depositing its own metal", "375 °C": "the cycles deposit an excess of the co-reactant's metal, off the film's composition, with solid C favoured; the co-reactant by itself, from the clean face, goes on depositing its own metal", "400 to 650 °C": "etching, with solid C favoured; the co-reactant by itself, from the clean face, goes on depositing its own metal"}, "°C": [100, 150, 200, 250, 300, 350, 400], "Ir in a cycle": [0, 0, 0, 0.021, 0.076, 0.27, -1.0], "Al in a cycle": [0, 0, 0, 67, 1300, 11000, 73000], "Ir from the precursor alone": [0, 0, 0, 0, 0, -0.47, -4.4], "atoms from AlH3(N(CH3)3) alone, in one dose after a long exposure of the clean face": [0, 0.12, 4.3, 98, 1300, 11000, 73000], "still_changing_in_the_last_cycle": "325 to 375 °C", "where_the_layer_swings_from_cycle_to_cycle_so_that_the_last_ones'_mean_is_given": "225 °C", "at_225_°C_where_the_cycles_give_no_growth": {"left_on_each_nm2": {"Al*": 16, "AlF*": 5.5, "Al(N(CH3)3)*": 1.0}}}, "rev-vdW-DF2, if every adsorbate crowds every other": {"50 to 100 °C": "no growth of Ir, with solid IrF3 favoured", "125 °C": "no growth of Ir", "150 to 225 °C": "no growth of Ir, with solid AlF3 favoured", "250 to 400 °C": "no growth of Ir, with solid IrAl favoured", "425 °C": "no growth of Ir", "450 to 650 °C": "self-limited growth"}, "rev-vdW-DF2, if a metal atom can join or leave the film with one halogen, as at a kink": {"50 to 125 °C": "no growth of Ir, with solid AlF3 favoured", "150 °C": "no growth of Ir, with solid C favoured; the co-reactant by itself, from the clean face, goes on depositing its own metal", "175 to 275 °C": "etching, with solid AlF3 favoured; the co-reactant by itself, from the clean face, goes on depositing its own metal", "300 to 325 °C": "etching, with solid C favoured; the co-reactant by itself, from the clean face, goes on depositing its own metal", "350 °C": "etching, with solid IrAl favoured; the co-reactant by itself, from the clean face, goes on depositing its own metal", "375 to 650 °C": "etching, with solid C favoured; the co-reactant by itself, from the clean face, goes on depositing its own metal"}}, "one_simulated_cycle": {"about": "Cycle 5 of rev-vdW-DF2's simulation at 400 °C, on each nm². Only the largest amounts are given.", "doses": [{"dose": "IrF6", "gases_given_off_less_taken_up": {"IrF6(g)": -30, "IrF4(g)": 30, "AlF(g)": 27, "AlHF2(g)": 4.7, "N(CH3)3(g)": 0.75, "AlF3(g)": 0.54, "C2H2(g)": 0.24}, "left_after_its_purge": {"F*": 9.8, "AlF3*": 4.4, "C2*": 2.5}}, {"dose": "AlH3(N(CH3)3)", "gases_given_off_less_taken_up": {"H2(g)": 300000, "AlH3(N(CH3)3)(g)": -200000, "N(CH3)3(g)": 200000, "HF(g)": 14, "AlHF2(g)": 4.4, "HCN(g)": 0.93, "C2H4(g)": 0.66}, "left_after_its_purge": {"Al*": 16, "AlH*": 5.0, "C*": 4.1, "Al(N(CH3)3)*": 0.75, "C2*": 0.58, "CH*": 0.21}}]}, "simulated_window_up_to_400_°C": {"rev-vdW-DF2": "none", "r²SCAN+rVV10": "none", "optB88-vdW": "none", "RPBE": "none", "agreement": "No functional has one.", "rev-vdW-DF2, if every adsorbate crowds every other": "none", "rev-vdW-DF2, if the steps whose tops weren't found have no barrier": "none", "rev-vdW-DF2, if a metal atom can join or leave the film with one halogen, as at a kink": "none"}}